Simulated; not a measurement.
{"formula": "BaNp(PO4)2", "space_group": "C2/c", "property": "altermagnetism and spin splitting", "method": {"name": "r²SCAN+U (U = 1 eV on Np)", "program": "dft", "known_error": "Its classing of a given order agreed with a second analysis for all 137 antiferromagnets in our tests, so it is as sure as the calculated order and structure."}, "notes": ["These values belong to the calculated collinear order, which may well not be the real one, and another order would have others.", "In the calculated order, spins are opposed in all of the Np–Np pairs at 5.14 Å and in none at 5.40 Å. The real crystal's pattern can be another.", "The values leave out spin–orbit coupling.", "The remaining notes are on the crystal's structure and ground state.", "The moments on neptunium are the spins alone, without the orbital moment, which opposes the spin and is usually as large or larger. The real moments on neptunium, and their order, may be quite different, or they may vanish.", "With spin–orbit coupling a gap in r²SCAN+U is usually too narrow, so it needn't be nearer the real one than the gap without.", "r²SCAN+U can choose the wrong magnetic order, or give one to a crystal that really has none."], "caution": "The crystal's structure or ground state is in some doubt; see the notes after the results.", "structure": {"cell": {"a": 12.663, "b": 5.399, "c": 9.465, "beta": 102.38}, "sites": [["Ba", "4c", 0.25, 0.25, 0], ["Np", "4e", 0, 0.1848, 0.25], ["P", "8f", 0.0876, 0.2618, 0.6106], ["O", "8f", 0.0313, 0.1857, 0.9097], ["O", "8f", 0.1089, 0.4838, 0.1845], ["O", "8f", 0.122, 0.2806, 0.4639], ["O", "8f", 0.1511, 0.0526, 0.7035]], "relaxed_in": "r²SCAN+U (U = 1 eV on Np)", "starting_structure": "a calculated one from the Materials Project"}, "values": {"is_altermagnet": false, "largest_spin_moment_within_a_sphere_μB": 2.67}, "ground_state": {"method": "r²SCAN+U", "program": "dft", "energy_above_hull_meV_per_atom": 0, "magnetic_order": "antiferromagnetic", "kind_of_order_is_decided_in_this_method": false}, "notes_on_the_results": {"notes": ["It isn't an altermagnet, since an inversion takes one spin's atoms to the other's, which makes the two spins' bands the same at every k-point. None of the orders that were searched is one.", "The remaining notes are on the crystal's structure and ground state.", "The magnetic order is undecided, since the lowest states are too close to rank with confidence.", "The gap depends on the order: in r²SCAN+U and on the same k-points, another state, with a net moment of 3.0 μB per formula unit, has a gap that is 0.12 eV narrower."]}}